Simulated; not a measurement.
{"property": "adsorption energy", "adsorbate": "BF3", "adsorbate_name": "boron trifluoride", "adsorbate_formula": "BF3", "surface": "a free monolayer of h-BN", "series": ["Adsorption of the compounds MF3 on a free monolayer of h-BN, changing the central atom M", "Adsorption of BF3 on layered materials, changing the material"], "definition": "The energy of the slab with one adsorbate, less those of the relaxed clean slab and the free adsorbate, so that a negative one means binding. It has no zero-point, thermal or spin–orbit term.", "method": "Plane-wave PAW DFT, with a dipole correction and Gaussian smearing of 0.01 eV, extrapolated to none. r²SCAN+rVV10 relaxed the slabs at a cutoff of 570 eV with the Γ point. rev-vdW-DF2, RPBE-D3, HSE06-D3 and ωB97M-V are self-consistent single points on those structures, at 510 eV (570 for ωB97M-V). D3 is the dftd3 library's, with zero damping for RPBE and Becke–Johnson damping for HSE06. The free adsorbate is in a box, at Γ. The DFT code's cutoffs are the middle of a smooth edge, and its single points have its search for lower electronic states. The slab's runs have no spin, and that with the adsorbate was tested for a magnetic state.", "slab": "The sheet has the bulk crystal's lattice, and one atom is held so that it can't drift. Its cell has 25 B and 25 N, and one adsorbate on one side, which is 0.74 per nm².", "search": "The learned potential PET-MAD with D3 and another learned potential proposed poses from 208 starts and 48 further moves. DFT took a few steps in 10 trials, and went on to relax 4. The search was for the whole molecule, and didn't look for its reactions, whose products may lie much lower. Starts were put in contact, so a barrier may lie between the gas and a structure here.", "known_errors": "Against 9 measured energies of hydrocarbons, N₂ and CO on graphite or graphene, r²SCAN+rVV10 passed our check. It missed them by 0.01 eV on average (3% of their mean), and changes between like cases by 0.02 eV (7%). The other methods' errors in the energies were 6% in rev-vdW-DF2 and 6% in RPBE-D3. None of those adsorbates had B or F, so this case counts as unchecked. In 76 adsorptions of molecules on silicon and, less often, its oxide and nitride, mostly weak ones, the mean differences from our values corrected to CCSD(T) were 8% (0.05 eV) for r²SCAN+rVV10, 10% for rev-vdW-DF2, 12% for ωB97M-V, 15% for RPBE-D3 and 17% for HSE06-D3. In 70 random cases, two searches that were at least as thorough as this one differed by over 0.05 eV in five (by up to 1.2 eV, or about 50%), and in a sixth only one of them found a minimum with the molecule whole. So a lower structure is missed in a few per cent or more. In 25 cases, 1.3 to 2 times the area moved the energy by 0.02 eV on average (1%), and 0.19 at most. In 27 cases on nine crystalline faces, a slab half as thick again moved it by 0.01 eV on average (1%) and 0.08 at most, but on rutile TiO₂(110) the thickness moved it by up to 0.3 eV (12%).", "adsorption_energy_eV": {"r²SCAN+rVV10": -0.28, "rev-vdW-DF2": -0.21, "RPBE-D3": -0.16, "HSE06-D3": -0.19, "ωB97M-V": -0.27}, "agreement": "The 5 functionals agree on the sign. They span 0.12 eV, or 43% of r²SCAN+rVV10's value.", "in_r²SCAN+rVV10": {"geometry": {"about": "A bond here is a distance within 0.4 Å of the sum of two covalent radii, or 0.3 Å with H.", "binding": "No atom of it is within bonding distance of the surface, and it has no ordinary hydrogen bond.", "pair_that_comes_nearest_to_a_bond_ang": {"adsorbate B to surface N": 2.84}, "height_of_its_lowest_B_over_the_outermost_B_and_N_ang": 2.91, "its_most_changed_bonds_free_and_adsorbed_ang": {"B–F": [[1.311, 1.314], [1.311, 1.314], [1.311, 1.314]]}, "largest_move_in_the_slab_but_for_H_ang": {"N": 0.05}, "shortest_distance_to_its_periodic_images_ang": 10.23}, "parts_of_the_energy_eV": {"straining_the_slab": 0.01, "straining_the_adsorbate": 0.01, "joining_the_two_in_those_shapes": -0.3}, "rVV10's_term_within_the_whole_eV": -0.14, "bader_charges_e": {"net_on_the_adsorbate's_atoms": -0.04}, "dipole_of_the_free_adsorbate_debye": 0.0, "shift_of_the_vacuum_level_on_adsorption_eV": 0.07, "vibrations": {"about": "Harmonic and unscaled. The slab is fixed. Modes against the surface are rough, and those under 100 cm⁻¹ aren't listed.", "free_per_cm": [1465, 1461, 886, 684, 477, 476], "adsorbed_per_cm": [1442, 1442, 876, 637, 472, 472], "change_of_zero_point_energy_on_adsorption_eV": 0.01}, "structure": {"about": "In Å, from the slab's nearest atom, with z along the outward normal.", "cell_ang": [[12.503, 0.0, 0.0], [-6.251, 10.828, 0.0], [0.0, 0.0, 17.0]], "adsorbate": ["B 0.00 0.00 2.84", "F -1.13 -0.68 2.88", "F 1.15 -0.64 2.87", "F -0.02 1.32 2.88"], "nearest_atoms_of_the_slab": ["N 0.00 0.00 0.00", "B 1.25 0.72 -0.05", "B -1.25 0.72 -0.05", "B 0.00 -1.45 -0.05", "N 2.50 0.00 -0.07", "N -1.25 2.17 -0.07", "N -1.25 -2.16 -0.07", "N 1.25 -2.16 -0.07", "N -2.50 0.00 -0.07", "N 1.25 2.17 -0.07", "B 2.50 -1.44 -0.06", "B 0.00 2.89 -0.06", "B -2.50 -1.44 -0.06"]}}, "orbital_levels_from_the_vacuum_eV": {"about": "A thin slab's edges differ from a thick crystal's, and may be those of either face. An empty level within 1.2 eV of the vacuum is left out.", "r²SCAN+rVV10": {"clean_slab_over_the_whole_zone": {"highest_filled": -6.03}, "free_adsorbate": {"highest_filled": -10.54}, "clean_slab_on_the_mesh": {"highest_filled": -6.44}, "with_the_adsorbate_on_the_mesh": {"highest_filled": -6.5, "shares_of_those_on_the_adsorbate": [0.0]}}, "HSE06": {"clean_slab_over_the_whole_zone": {"highest_filled": -6.57}, "free_adsorbate": {"highest_filled": -11.84}, "clean_slab_on_the_mesh": {"highest_filled": -7.0}, "with_the_adsorbate_on_the_mesh": {"highest_filled": -7.07, "shares_of_those_on_the_adsorbate": [0.0]}}}, "runs_below": "They are those on the slab with its adsorbate, and any that ran out of memory. The references' had like inputs, and are left out with their warnings. The first steps were stopped after six on purpose, which the DFT code can call a failure.", "run_times": ["relaxations with a learned potential, and not DFT (54 atoms): 21 s on one shared H100.", "search for poses with the learned potential PET-MAD-S 1.6.0 and D3 (54 atoms): 686 s on 16 vCPUs (AMD EPYC).", "r²SCAN+rVV10 first steps from several poses in the DFT code, 3 runs (54 atoms): 51 to 267 s each on 8 vCPUs (AMD EPYC, Intel Xeon).", "r²SCAN+rVV10 relaxation, 2 runs (54 atoms): 14 to 215 s each on 8 vCPUs (AMD EPYC, Intel Xeon).", "r²SCAN+rVV10 forces at displaced structures, for vibrations, in the DFT code (54 atoms): 512 s on 8 vCPUs (Intel Xeon).", "r²SCAN+rVV10 single point, 2 runs (54 atoms): 33 to 78 s each on 8 vCPUs (AMD EPYC).", "rev-vdW-DF2 and RPBE single points (54 atoms): 18 s on 8 vCPUs (AMD EPYC).", "HSE06 single point (54 atoms): 158 s on 8 vCPUs (Intel Xeon).", "ωB97M-V single point (54 atoms): 364 s on 8 vCPUs (AMD EPYC)."]}